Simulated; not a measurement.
{"formula": "Y8Al", "space_group": "I4/mmm", "property": "magnetic ground state among collinear orders", "method": {"name": "r²SCAN", "program": "dft", "known_error": "On metals with no moment on V to Ni or in an f shell in our tests, it told rightly whether a magnet has a net moment or is an antiferromagnet in 4 of 7, gave moments to 7 of 18 that have no magnetic order, and made weak magnets' moments several times too large. Its competing phases and elements may have used any of our builds. Put on one zero, their energies agreed within 0.13 meV per atom in nine of ten, but about one magnetic run in fifty ended in another state."}, "notes": ["The moments are spins alone, and a site's is that within a sphere whose radius is about 0.4 of its atom's shortest bond.", "A label such as Y1 counts that element's sites, in the structure's order."], "caution": "Some of these results are doubtful; see the notes after them.", "values": {"magnetic_order": "antiferromagnetic", "kind_of_order_is_decided_in_this_method": false, "net_moment_μB_per_formula_unit": 0.0, "site_moments_μB": {"Y1": [0.32, -0.32], "Y2": [0.19, -0.19, 0.0]}, "list_of_orders": [{"order": "the ground state's order (spins opposed in none of the Y1–Y1 pairs at 3.38 Å and half of the Y1–Y2 pairs at 3.48 Å)", "energy_meV_per_magnetic_atom": -0.6}, {"order": "parallel spins (0.3 μB on only half of the Y)", "energy_meV_per_magnetic_atom": 0}, {"order": "spins opposed in none of the Y1–Y1 pairs at 3.38 Å, half of the Y1–Y2 pairs at 3.48 Å and all of the Y2–Y2 pairs at 6.96 Å", "energy_meV_per_magnetic_atom": 0.1}, {"order": "spins opposed in all of the Y1–Y1 pairs at 3.38 Å (0.2 μB on only half of the Y)", "energy_meV_per_magnetic_atom": 14.1}]}, "structure": {"cell": {"a": 10.766, "c": 4.832}, "sites": [["Y", "8h", 0.3414, 0.3414, 0], ["Y", "8i", 0.3307, 0, 0], ["Al", "2a", 0, 0, 0]], "relaxed_in": "r²SCAN", "starting_structure": "a calculated one from the Alexandria database"}, "ground_state": {"method": "r²SCAN", "program": "dft", "energy_above_hull_meV_per_atom": 108}, "notes_on_the_results": {"notes": ["By their coarse meshes of k-points, the list's energies can be several meV off.", "The magnetic order is undecided, since the lowest states are too close to rank with confidence. One of them has a net moment of 1.7 μB per formula unit, and the values are for another. Spins are parallel out to 3.41 Å, and opposed in half of the Y1–Y2 pairs at 3.49 Å and in none of the Y2–Y2 pairs at 3.65 Å. The spins form (101) layers 1.4 to 3.0 Å apart, two up and two down. DFT often gives a metal weak moments that the real one lacks, so this one's may not be real.", "This is the lowest state found from 13 collinear starts. The list's distances and energies, per magnetic atom, are from rougher runs with fewer k-points, on the structure relaxed from parallel spins. With the two compared states relaxed and with the full k-points, this state lies 2.2 meV per magnetic atom below parallel spins. The list leaves out further states, from +0.8 up. The atoms that count as magnetic here are 3/4 of the Y.", "In its magnetic order, a distortion strains the crystal by up to 0.2% and shifts atoms by up to 0.01 Å, which is averaged out in the structure that is given."]}}